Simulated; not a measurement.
{"formula": "Ba2ScGeO6", "space_group": "Fm-3m", "property": "orbital make-up of the electronic states", "method": {"name": "r²SCAN, with Löwdin's projections of the states", "program": "our DFT code", "known_error": "In our tests on 61 crystals, our DFT code and VASP agreed within 0.05 eV on a centre and 1 point on a share nine times in ten, but another choice of orbitals often changes a share by 10 to 60% of itself, and typically moves a centre by 0.1 eV, or by 0.3 for an early metal's d and 0.7 for a metal's p."}, "notes": ["Our DFT code projects the states on free atoms' orbitals, made orthogonal by Löwdin's method, and our own script averages over energy, so counts and shares are approximate.", "A shell's centre is the mean energy of the middle 80% of its filled states, over all its element's atoms, and its marks are the means around their 10% and 90% points. Its count includes its share of the bonds, so a formally empty shell has one too.", "What a shell has below the lowest energy that is counted, as in the 2s bands of N, O and F, is left out, so its count can be short.", "Energies are from the Fermi level, and states are counted down to −12 eV, or −17 for Ba 5p and Ge 4s. A shell may have gaps between its marks, so its centre is a mean and needn't be a level. Weight in a distant band can pull a mark far out, and the centre too.", "Densities of states are of both spins, and are converged to about 5%, except beside narrow peaks and in dips. Those at the Fermi level are averaged over about 0.1 eV, so beside a steep edge they take in its tail.", "The rest of the states lies in shells that aren't named, such as most elements' outer s, or in no orbital, as between the atoms. Most metals' empty p shells aren't projected on, so their neighbours' counts and shares take in part of that weight.", "The empty d shell of Ba is projected on for the shares, and not for the counts.", "The d shells of Ba and Sc are wide enough to take in part of the neighbours' states, so their weight in the filled states and at the Fermi level can be too high.", "These states are calculated without spin–orbit coupling, which would split Ba 5p.", "The remaining notes are on the crystal's structure and ground state.", "r²SCAN can give a metal moments that are too large, or that the real one lacks, and can choose the wrong order."], "caution": "The crystal's structure or ground state is in some doubt; see the notes after the results.", "structure": {"cell": {"a": 8.074}, "sites": [["Ba", "8c", 0.25, 0.25, 0.25], ["Sc", "4a", 0, 0, 0], ["Ge", "4b", 0.5, 0.5, 0.5], ["O", "24e", 0.2624, 0, 0]], "relaxed_in": "r²SCAN", "starting_structure": "a calculated one from the Alexandria database"}, "values": {"filled_shells": {"Ba 5p": {"electrons_per_atom": 5.9, "centre_eV": -10.0, "lower_mark_eV": -10.3, "upper_mark_eV": -8.4}, "Sc 3d": {"electrons_per_atom": 1.3, "centre_eV": -2.37, "lower_mark_eV": -5.8, "upper_mark_eV": -1.1}, "Ge 4s": {"electrons_per_atom": 0.6, "centre_eV": -6.92, "lower_mark_eV": -7.2, "upper_mark_eV": -6.8}, "Ge 4p": {"electrons_per_atom": 0.9, "centre_eV": -3.99, "lower_mark_eV": -4.7, "upper_mark_eV": -3.4}, "O 2p": {"electrons_per_atom": 5.1, "centre_eV": -1.78, "lower_mark_eV": -4.6, "upper_mark_eV": -0.4}}, "states_at_the_fermi_level_per_eV_per_atom": 0.5, "mean_states_per_eV_per_atom_in_ranges_from_the_fermi_level": {"−1.5 to 0 eV": 0.96, "−0.3 to 0 eV": 0.62, "0 to 0.3 eV": 0.32, "0 to 1.5 eV": 0.068}, "shares_at_the_fermi_level_percent": {"O 2p": 95, "Ba 5d": 2, "the rest": 3}, "states_at_the_fermi_level_per_eV_per_atom_of_its_element": {"Ba 5d": 0.043, "Sc 3d": 0.024, "Ge 4s": 0.0, "Ge 4p": 0.01, "O 2p": 0.78}}, "ground_state": {"method": "r²SCAN", "program": "our DFT code", "energy_above_hull_meV_per_atom": 87, "magnetic_order": "ferromagnetic"}, "notes_on_the_results": {"notes": ["Within 1.5 eV of the Fermi level the density of states, per eV and atom and averaged over about 0.1 eV, is highest (1.42) at the lower end of that range. Within 1.5 eV of the Fermi level it is lowest (0.000) at the upper end of that range.", "The remaining notes are on the crystal's structure and ground state.", "The crystal's carriers and moments are those of holes in its anions' p bands. A functional without exact exchange spreads such holes too far, and so can a hybrid on the same symmetric structure. A real crystal would probably trap them, on single anions or in bonds between two, and not be a magnetic metal."]}, "run_times": {"this_property": ["Our DFT code, r²SCAN single point with density of states, 2 runs (10 atoms, 8×8×8 k-mesh, 14×14×14 k-mesh for the density of states, spin-polarised): 17 to 29 s each on 16 vCPUs (Intel Xeon).", "Of these, the runs added for the analysis of the shells (methods run: r²SCAN) used 7.7 vCPU-minutes.", "Of these, the runs added for the analysis of the Fermi level (methods run: r²SCAN) used 4.5 vCPU-minutes.", "A calculation may also rest on runs that weren't added for it."]}}